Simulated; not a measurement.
{"formula": "Cu2MnSnTe4", "space_group": "I-42m", "property": "lattice thermal conductivity", "of": {"temperature_K": 600}, "method": {"name": "the phonons' Boltzmann equation with three-phonon, four-phonon and isotope scattering but none by spins, and wave-like tunnelling between branches, on forces from r²SCAN+rVV10", "program": "The DFT code, phono3py 4.13 and FourPhonon 1.3, with our own scripts for the force constants", "known_error": "In our tests near 300 K, some in PBEsol, crystals that were too anharmonic for this method or had imaginary modes came out at 0.3 to 4 times the measured value."}, "notes": ["The crystal is taken as perfectly ordered, and any mixing of its elements on one kind of site, as in a solid solution, would usually lower the conductivity, and greatly if their masses differ widely.", "Wavevectors q are in the reciprocal axes of the conventional cell.", "The values leave out spin–orbit coupling.", "The remaining notes are on the crystal's structure and ground state.", "The ground state's band edges weren't searched for again with spin–orbit coupling, so its gap with that may be too wide. The ground state's two gaps alone don't show whether spin–orbit coupling has inverted the bands.", "r²SCAN+rVV10 can choose the wrong magnetic order, or give one to a crystal that really has none."], "caution": "Some of these results are doubtful; see the notes after them.", "structure": {"cell": {"a": 6.143, "c": 12.247}, "sites": [["Cu", "4d", 0, 0.5, 0.25], ["Mn", "2a", 0, 0, 0], ["Sn", "2b", 0, 0, 0.5], ["Te", "8i", 0.2443, 0.2443, 0.1387]], "relaxed_in": "r²SCAN+rVV10", "starting_structure": "a calculated one from the Materials Project"}, "values": {"conductivity_W_per_m_K": null}, "ground_state": {"method": "r²SCAN+rVV10", "program": "dft", "energy_above_hull_meV_per_atom": 23, "magnetic_order": "antiferromagnetic"}, "notes_on_the_results": {"notes": ["The conductivity isn't settled, since in displacements as large as thermal motion's at 600 K the cubic forces are 31.4% of the harmonic ones, and we trust force constants of the lattice at rest only up to 30%. Its phonons' widths are on average 4.2% of their frequencies. The fitted force constants give no imaginary phonon.", "The solution itself came to 2.58 W/(m K), as a mean over directions. That and the figures below may be far off, and count as no values. In our tests, crystals that were too anharmonic mostly came out at 0.4 to 0.9 times their measured conductivities, but CuI at 4 times. The force constants were fitted to the forces in 68 randomly displaced supercells, without the long-range forces of Born charges, for which the crystal's gap in r²SCAN+rVV10 is too narrow.", "By direction, the solution came to 2.69 W/(m K) in the plane of a and b, and 2.36 along c.", "The forces are those of the antiferromagnetic state that was calculated, at 0 K. Its spins then have less symmetry than the crystal, so the fit averages the force constants over their domains, and misses the harmonic forces by 0.9%. Heat that the spins carry is left out, and so is their scattering of phonons. That scattering would lower the lattice's part, above all where the spins are disordered. In our test at 300 K, MnF₂, MnO and MnTe, and NiO and Fe₂O₃ with a U, came out at 0.7 to 1.4 times their measured conductivities, but Cr₂O₃ at 3.4 times.", "The heat capacity is 1.42 MJ/(m³ K). In displacements as large as classical thermal motion's, the cubic forces are 31% of the harmonic ones. The strongest bonds set that figure, which says little of a loosely held atom. Over all the modes, most of which carry little heat, the phonons' widths are on average 4.2% of their frequencies, and would be 1.7% without four-phonon scattering. Four-phonon collisions make 32% of the scattering of those that carry the heat.", "Half of the heat is carried by phonons below 28 cm⁻¹, and nine tenths below 69, in a spectrum that reaches 211. Half is carried by free paths of over 42 nm, in modes that hold 0.90% of the heat capacity. Half is carried by phonons that are faster than 1.8 km/s, and half by those that live longer than 24 ps. These medians follow whichever modes still carry the heat, so more scattering can raise them.", "By frequency, 32% of the heat is carried below 20 cm⁻¹, and from there, in steps of 10 cm⁻¹, the shares are 20, 19, 8, 6, 5, 3 and 2%, with 5% above 90. By branch, counted from the lowest at each wavevector, the first 6 carry 27, 30, 20, 2, 3 and 3%, and the other 18 together 16%.", "These are the 8 modes with the largest shares of the heat on this mesh of 1,210 wavevectors, each with its number of equivalent wavevectors, its frequency, speed and lifetime, and their joint share: branch 3 at q = (1/11, 0, 0), ×4, 16 cm⁻¹, 3.3 km/s, 90 ps, 4.2%; branch 2 at q = (1/11, 0, 0), ×4, 11 cm⁻¹, 2.1 km/s, 190 ps, 3.7%; branch 3 at q = (1/11, 0, 1/5), ×8, 27 cm⁻¹, 3.5 km/s, 34 ps, 3.2%; branch 2 at q = (1/11, 0, 1/5), ×8, 15 cm⁻¹, 2.0 km/s, 97 ps, 3.1%; branch 1 at q = (1/11, 0, 1/5), ×8, 11 cm⁻¹, 1.4 km/s, 180 ps, 2.9%; branch 3 at q = (0, 0, 1/5), ×2, 19 cm⁻¹, 3.4 km/s, 99 ps, 2.8%; branch 1 at q = (1/11, 0, 0), ×4, 10 cm⁻¹, 2.0 km/s, 150 ps, 2.6%; branch 3 at q = (1/11, 1/11, 0), ×4, 26 cm⁻¹, 3.6 km/s, 47 ps, 2.2%. The modes nearest Γ also stand for the longer waves that the mesh misses, so their shares, and those of the lowest frequencies, depend on the mesh. The four-phonon rates are sampled at random, so the lifetime and share of a mode that is scattered mostly that way can be far off.", "It would be 52% higher without four-phonon scattering, the same with one isotope of each element, and 1% lower by relaxation times, which treat every collision as resisting the flow. Tunnelling between modes gives 5% of it, or 0.12 W/(m K), which is left out of the shares of the heat above. Our own correction for the longest sound waves, which phono3py's mesh samples poorly, gives 12% of the conductivity. In grains of 100 nm, whose walls scatter every phonon, it is 1.63 W/(m K), or 63% as much. That includes 0.12 W/(m K) of tunnelling, which was calculated again with the walls' scattering added to the modes' widths. Of the heat in those grains, tunnelling aside, half is carried below 37 cm⁻¹ and nine tenths below 82, and the lowest three branches carry 64%. With tunnelling, the conductivity within such a grain is 1.73 W/(m K) along a, 1.73 along b and 1.42 along c. Tunnelling isn't calculated again for the mean values without four-phonon scattering and with one isotope of each element, but is held at 0.12 W/(m K).", "By the fitted force constants, the lowest optical mode at Γ is 46 cm⁻¹, moving the atoms mostly perpendicular to c, with 57% of its kinetic energy on Te, 22% on Cu and 11% on Sn; and the lowest mode of the waves that double the cell, at q = (1/2, 1/2, 0), is 34 cm⁻¹, moving the atoms mostly perpendicular to c, with 63% of its kinetic energy on Te and 37% on Cu. Under 40 cm⁻¹ the fit can be off by tens of cm⁻¹, and can hide a weak instability. A mode can be low because its atoms are heavy, so these shares needn't show which atom is held most loosely.", "At 600 K its phonons are strongly damped. Heat then also shifts their frequencies, which is left out, and can change the value by a third or more.", "A separate calculation of its harmonic spectrum, by frozen waves, found no imaginary mode at its own wavevectors.", "The remaining notes are on the crystal's structure and ground state.", "Calculated moments can open a gap as narrow as this crystal's in one that is really a metal, as r²SCAN's do in TaSe₂, though a real gap may also be wider."]}, "run_times": {"this_property": ["Drawing of randomly displaced supercells: 1 s on 4 vCPUs (AMD EPYC).", "r²SCAN+rVV10 single point, 72 runs (spin-polarised): from 82 s (48 atoms, 16 k-points) to 3.5 min (80 atoms, 18 k-points) on 16 vCPUs (AMD EPYC), summing to 2.8 h.", "phono3py and FourPhonon, phonon Boltzmann transport with three-phonon scattering and randomly sampled four-phonon processes, after a fit of force constants to given forces (8 atoms, 1,210 three-phonon q-points): 3.4 min on 16 vCPUs (AMD EPYC).", "Together these used 46 vCPU-hours."]}}